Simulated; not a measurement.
{"formula": "SrRhNpO6", "space_group": "P-31c", "property": "relaxed structure and formation energy", "method": {"name": "r²SCAN", "program": "dft", "known_error": "On compounds of Pa to Cm in our tests, with or without rVV10, it missed over 50 measured formation enthalpies by 0.07 to 0.08 eV per atom and 147 volumes by 2.2% on average."}, "notes": ["A learned potential took the relaxation's first steps, and DFT finished it. No distortion of lower symmetry was looked for, except any that an order of spins or orbitals brings, so the crystal may be unstable against one.", "The values with spin–orbit coupling rest on a further run, with no atom moved. All the others leave it out. With Pa to Cm we haven't tested the coupling's effect on the formation energy against measurement, and it can differ much between functionals and between programs.", "The hull is built from a list of measured and predicted phases of these elements, in the same method. Most of those were relaxed by a learned potential and then loosely by DFT, which in a few left the potential's cell as it was.", "In our tests the cohesive energies of 22 transition metals missed by 0.4 eV per atom on average, and a compound carries its elements' errors in proportion.", "In our tests the cohesive energies of Th to Cm missed by up to 1 eV per atom.", "The formation energy is relative to fcc Sr (ferromagnetic in r²SCAN, unlike the real metal; the moments lower that metal by about 8 meV per Sr atom), fcc Rh, α-Np and O₂ molecules.", "Our list of phases has no other structure of this formula, so none was compared.", "Neptunium has no stable isotope, so this crystal is radioactive.", "Its two gaps alone don't show whether spin–orbit coupling has inverted the bands.", "Where empty 5f levels set the gap, that in r²SCAN can be far narrower than a hybrid functional's, and we haven't tested it against measurement.", "With spin–orbit coupling a gap in r²SCAN is usually too narrow, unless the bands are inverted, so it needn't be nearer the real one than the gap without."], "caution": "Some of these results are doubtful; see the notes after them.", "structure": {"cell": {"a": 5.224, "c": 11.218}, "sites": [["Sr", "2b", 0, 0, 0], ["Rh", "2c", "1/3", "2/3", 0.25], ["Np", "2d", "2/3", "1/3", 0.25], ["O", "12i", -0.0014, 0.3573, 0.6486]], "relaxed_in": "r²SCAN", "before_relaxation": {"source": "a calculated one from the Alexandria database", "space_group": "P-31c", "cell": {"a": 5.268, "c": 11.345}, "sites": [["Sr", "2b", 0, 0, 0], ["Rh", "2c", "1/3", "2/3", 0.25], ["Np", "2d", "2/3", "1/3", 0.25], ["O", "12i", 0.0006, 0.3583, 0.648]]}}, "values": {"formation_energy_eV_per_atom": -2.386, "energy_above_hull_meV_per_atom": 116, "cohesive_energy_eV_per_atom": 5.57, "band_gap_eV": 0.3, "gap_is_direct": true, "least_direct_gap_eV": 0.3, "density_g_per_cm3": 6.56, "volume_Å3_per_atom": 14.73, "magnetic_order": "none", "formation_energy_with_spin_orbit_eV_per_atom": -2.431, "band_gap_with_spin_orbit_eV": 0.18, "least_direct_gap_with_spin_orbit_eV": 0.18, "dimensions_of_bonding": 3, "is_polar": false, "nearest_neighbours_Å": {"Rh–O": 2.02, "Np–O": 2.03, "Sr–O": 2.5}, "neighbours": {"Sr": "6 O at 2.50 Å [SrO₆ octahedron, angles 81 to 99°]", "Rh": "6 O at 2.02 Å [RhO₆ octahedron, angles 84 to 93°]", "Np": "6 O at 2.03 Å [NpO₆ octahedron, angles 84 to 93°]", "O": "1 Rh at 2.02 Å, 1 Np at 2.03 Å and 1 Sr at 2.50 Å"}, "shortest_distances_of_other_pairs_Å": {"Rh–Np": 3.02}, "lowest_mixture_of_other_formulas": [{"formula": "SrNpO4", "space_group": "Pbcm", "share_of_atoms": 0.667, "formation_energy_eV_per_atom": -3.276, "structure_is_by_analogy": true}, {"formula": "RhO2", "space_group": "P4_2/mnm", "share_of_atoms": 0.333, "formation_energy_eV_per_atom": -0.956, "structure_is_from": "the Materials Project"}], "energy_above_that_mixture_meV_per_atom": 116}, "notes_on_the_results": {"notes": ["With a gap as narrow as this crystal's, r²SCAN can put the wrong valley lowest, as it does in Ge.", "Through its 6 O, Sr shares corners with 6 Rh and 6 Np. Through its 6 O, Rh shares edges with 3 Np, and corners with 6 Sr. Through its 6 O, Np shares edges with 3 Rh, and corners with 6 Sr.", "No lower state came from starting with parallel or opposed spins.", "The band gap is direct, at Γ."]}, "run_times": {"relaxation_and_ground_state": ["The learned potential PET-OMat, first guess at the structure, which DFT may not use (18 atoms): 9 s on 4 vCPUs (AMD EPYC).", "r²SCAN single point, 10 runs (18 atoms): from 23 s (75 k-points, light settings) to 2.5 min (75 k-points, spin-polarised, light settings) on 4 vCPUs (Intel Xeon), summing to 8.9 min.", "r²SCAN single point, 8 runs (spin-polarised): from 41 s (36 atoms, 48 k-points, light settings) to 2.9 min (36 atoms, 54 k-points, light settings) on 16 vCPUs (Intel Xeon), summing to 13 min.", "r²SCAN relaxation (18 atoms, 75 k-points, 4 steps): 24 s on 16 vCPUs (Intel Xeon).", "r²SCAN single point with band energies (18 atoms, 108 k-points, bands at 69 k-points): 8 s on 16 vCPUs (AMD EPYC).", "r²SCAN single point with band energies (18 atoms, 108 k-points, bands at 3 k-points): 22 s on 4 vCPUs (Intel Xeon).", "r²SCAN+SOC single point with band energies, 2 runs (18 atoms, 75 k-points): 46 s (bands at 9 k-points) and 2.5 min (with a search for the band edges over many further k-points) on 16 vCPUs.", "Together these used 5.1 vCPU-hours."]}}